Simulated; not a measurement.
{"formula": "BaSrYSbO6", "space_group": "F-43m", "property": "Bader charges", "method": {"name": "r²SCAN, with Bader's analysis of the density", "program": "our DFT code", "known_error": "In our tests on over 100 crystals, our DFT code's and VASP's mean charges of an element differed by 0.01 e in the median, and by about 0.3 e at most, in perchlorates, where our DFT code's match a calculation with all the electrons."}, "notes": ["A Bader charge is not an oxidation state: in a salt it's usually smaller, and in an alloy it also counts how the atoms share the space.", "Our own script averages the atoms' charges, and gives any maximum of the density on a bond between two like atoms of a non-metal or metalloid to those atoms.", "The values leave out spin–orbit coupling.", "The remaining notes are on the crystal's structure and ground state.", "The gap in r²SCAN is typically 20 to 30% too narrow, by our tests."], "values": {"mean_charges_e": {"Ba": 1.58, "Sr": 1.65, "Y": 2.21, "Sb": 3.07, "O": -1.42}, "mean_basin_volumes_Å3": {"Ba": 22.5, "Sr": 18.0, "Y": 11.6, "Sb": 8.6, "O": 14.3}}, "structure": {"cell": {"a": 8.373}, "sites": [["Ba", "4a", 0, 0, 0], ["Sr", "4b", 0.5, 0.5, 0.5], ["Y", "4c", 0.25, 0.25, 0.25], ["Sb", "4d", 0.75, 0.75, 0.75], ["O", "24g", 0.5135, 0.25, 0.25]], "relaxed_in": "r²SCAN", "starting_structure": "a calculated one from the Materials Project"}, "ground_state": {"method": "r²SCAN", "program": "our DFT code", "energy_above_hull_meV_per_atom": 27, "magnetic_order": "none"}, "notes_on_the_results": {"notes": ["The remaining notes are on the crystal's structure and ground state.", "Another structure of this formula, one from the Materials Project in space group P222, lies 12 meV per atom below the crystal."]}, "run_times": {"this_property": ["Our DFT code, r²SCAN single point with Bader charges (10 atoms, 7×7×7 k-mesh): 12 s on 4 vCPUs (AMD EPYC)."]}}